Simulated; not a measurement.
{"property": "migration barrier of a dopant or an impurity", "host": "ZnSe", "host_structure": "zinc-blende", "guest": "Sb", "defect": "interstitial Sb", "charge": 1, "unpaired_electrons": 0, "choice_of_charge": "A rough first look in r²SCAN tried the charges +3, +1, 0 and −1. This one was taken as the lowest of those over part of the gap. It needn't be the stable one at a given Fermi level.", "definition": "The highest point of the lowest path that was found on which the guest can travel without end in at least one direction, counted from the defect's lowest form (a form is a relaxed local minimum), at a fixed charge and spin. As for diffusion in equilibrium, the path needn't pass through that form, though a guest that starts there has to get out of it first. The guest may take a host atom's site while that atom stays beside it (within 3.3 Å for the lowest form, unless the path has a lower one, and about 4.7 Å on the way, or 0.3 Å more in the larger cell). It leaves out the energy to form the defect, and any trapping at others.", "method": "Plane-wave PAW DFT in our DFT code, on the host's r²SCAN lattice, with the supercell fixed and all atoms free. Forms were relaxed from many starts and joined by climbing-image elastic bands, in r²SCAN at 420 eV, in 64 sites with 2×2×2 k-points. The search then went on from its low forms and hops in 128 sites with one mean-value k-point. In all it took 115 relaxations and 73 bands in r²SCAN. r²SCAN's barrier is from single points on the deciding structures, at 520 eV with 2×2×2 k-points. HSE06's adds to each of those the change from r²SCAN to HSE06 in the 64-site cell, where both relaxed the forms and the bands. HSE06 had no search of its own. The barrier has no spin polarisation. Single points at 420 eV, with the searches' k-points, then tested the lowest form and the highest saddle against r²SCAN's triplet and, if that lay under 2.5 eV above, against a start with opposite spins. Warnings about magnetism can come from those. A charged cell has a uniform background, and no correction, which would nearly cancel in a barrier. There is no zero-point, thermal, spin–orbit or added dispersion term.", "known_errors": "Against measured barriers of interstitials, r²SCAN missed 13 in covalent semiconductors, mostly silicon, by 0.11 eV on average (at worst 0.75 too low); 5 of H, Li and He in TiO₂, SnO₂ and In₂O₃ by 0.42 eV on average (at worst 1.15 too low); and 10 loosely measured ones, most in nitrides, by 0.43 eV on average (at worst 1.15 too low). HSE06 did about as well. None was of a halogen or in HfO₂, ZrO₂ or Al₂O₃, and a measured barrier can include trapping or be along a harder direction. The search can miss a lower form or path. A second one, with other random starts and twice the effort, moved 3 of 97 barriers by over 0.1 eV. VASP, on the same structures, came within 0.02 eV of 18 r²SCAN barriers of closed-shell defects in hosts with a gap, on average, and 0.11 at worst.", "migration_barrier_eV": {"r2SCAN": 0.54, "HSE06": 0.65}, "r2SCAN_barrier_is_for_travel": "in all three dimensions", "directions": {"about": "These are r²SCAN's as relaxed, and those by extent count from form A. Directions and planes are in the conventional cell, and stand for their equivalents, which together may span more dimensions than one path does. All but the lowest had a lighter search, and so are upper bounds.", "r2SCAN_barriers_by_extent_of_travel_eV": {"in all three dimensions": 0.55}}, "path": {"about": "Structures and energies here are r²SCAN's as relaxed, before the final single points, and energies count from form A. A letter stands for all of a form's copies by symmetry, and a hop may be taken either way. Up to five of the lowest forms are listed, with those on the path. Other atoms than those named may lie well off their sites. A hop's end can differ from its form's energy, since with few k-points the copies do, and since nearly alike structures count as one form.", "forms": {"A": {"r2SCAN_energy_eV": 0.0, "is": "Sb between the sites. Nearest to the guest are 1 Zn at 2.46 Å and 2 Se at 2.63 to 2.64 Å."}, "B": {"r2SCAN_energy_eV": 0.07, "is": "Sb between the sites. Nearest to the guest are 1 Zn at 2.40 Å and 3 Se at 2.75 to 2.76 Å."}, "C": {"r2SCAN_energy_eV": 0.22, "is": "Sb 0.6 Å from a site of Zn, with a displaced Zn atom 2.5 Å from it. Nearest to the guest are 1 Zn at 2.54 Å, 3 Se at 2.75 to 2.76 Å and 1 Se at 3.17 Å."}, "D": {"r2SCAN_energy_eV": 0.43, "is": "Sb between the sites. Nearest to the guest are 2 Se at 2.51 to 2.69 Å and 2 Zn at 2.53 to 2.66 Å."}, "E": {"r2SCAN_energy_eV": 0.47, "is": "Sb between the sites, with a displaced Se atom 2.4 Å from it. Nearest to the guest are 1 Se at 2.43 Å and 2 Zn at 2.52 to 2.60 Å."}}, "hops": [{"hop": 1, "between": ["A", "B"], "largest_moves": "Zn by 1.1 Å", "r2SCAN_energies_along_it_eV": [0.01, 0.02, 0.07, 0.04, 0.01]}, {"hop": 2, "between": ["B", "C"], "largest_moves": "Zn by 2.9 Å and Sb by 1.6 Å", "r2SCAN_energies_along_it_eV": [0.01, 0.05, 0.11, 0.21, 0.28, 0.33, 0.55, 0.54, 0.36, 0.22, 0.23], "is_the_highest": true}, {"hop": 3, "between": ["A", "D"], "largest_moves": "Se by 1.1 Å and Sb by 0.6 Å", "r2SCAN_energies_along_it_eV": [0.03, 0.11, 0.32, 0.46, 0.45]}, {"hop": 4, "between": ["A", "D"], "largest_moves": "Sb by 1.4 Å, Zn by 1.3 Å and Zn by 1.0 Å", "r2SCAN_energies_along_it_eV": [0.01, 0.06, 0.04, 0.04, 0.11, 0.44, 0.5, 0.45]}], "a_sequence_of_hops_that_repeats": [1, 2, 2, 1, 3, 4], "at_the_highest_saddle": "Nearest to the guest are 1 Zn at 2.55 Å and 3 Se at 2.73 to 2.93 Å."}, "r2SCAN_as_relaxed_by_sites_in_the_supercell_eV": {"64": 0.54, "128": 0.55, "64, for the larger cell's form and saddle": 0.53}, "structures": {"about": "The cells are the host's r²SCAN ones. The atoms are those within 4.5 Å of the guest, in Å from it, as r²SCAN relaxed them. The saddle needn't lie beside the lowest form.", "space_group": "F-43m (216)", "conventional_cell_ang": [[5.666, 0.0, 0.0], [0.0, 5.666, 0.0], [0.0, 0.0, 5.666]], "supercell_ang": [[0.0, 11.332, 11.332], [11.332, 0.0, 11.332], [11.332, 11.332, 0.0]], "lowest_form": ["Sb 0.00 0.00 0.00", "Zn -0.72 -0.69 2.24", "Se 0.90 -2.31 -0.87", "Se -2.33 0.95 -0.79", "Zn 2.26 -0.60 -2.10", "Zn 2.08 2.17 0.93", "Se 0.91 1.04 2.88", "Zn -0.68 2.33 -2.07", "Se 0.72 0.81 -3.42", "Se 3.54 0.77 -0.49", "Se 0.68 3.63 -0.49", "Zn 2.13 -3.49 0.95", "Zn -0.83 -3.58 -2.04", "Zn -3.64 -0.73 -2.01", "Se -2.36 -2.25 2.70", "Zn -3.57 2.21 0.98"], "highest_saddle": ["Sb 0.00 0.00 0.00", "Zn -1.76 1.78 0.47", "Se -1.96 -1.67 0.89", "Se 1.66 1.97 0.92", "Se 1.20 -1.22 -2.38", "Se -1.60 1.58 -2.40", "Zn 2.82 0.17 2.11", "Zn -0.17 -2.83 2.10", "Zn 2.58 -2.59 -0.91", "Zn -3.15 0.06 2.14", "Se 1.24 -1.24 3.38", "Zn -0.07 3.16 2.15", "Se -1.59 1.59 3.41", "Se 4.05 -1.24 0.55", "Zn 2.79 3.11 -0.92", "Se 1.23 -4.06 0.55", "Zn -3.12 -2.80 -0.94"]}, "warnings_in_any_run_including_those_set_aside": {"cutoff_below_recommended": "The cutoff of 420 eV is below the recommended 500 eV.", "neb_end_point": "The first end point has a residual force of 0.0683 eV/Å, so the barrier from this end point is underestimated.", "lost_moment": "An atom or the cell lost its initial magnetic moment."}, "run_times": ["a first look at one charge, with several r²SCAN relaxations side by side, in our DFT code (65 atoms): 1,420 s on 16 vCPUs (AMD EPYC).", "a stretch of the search, which is many r²SCAN relaxations and elastic bands, in our DFT code, 8 runs (65 to 129 atoms): 1,252 to 7,437 s each on 16 vCPUs (AMD EPYC).", "r²SCAN single point, in our DFT code, 2 runs (65 atoms): 54 to 61 s each on 16 vCPUs (AMD EPYC).", "r²SCAN single point, at the higher cutoff and on the finer mesh, in our DFT code, 5 runs (129 atoms): 137 to 338 s each on 16 vCPUs (AMD EPYC, Intel Xeon).", "relaxations in r²SCAN and then in HSE06, in our DFT code, 2 runs (65 atoms): 360 to 565 s each on 16 vCPUs (AMD EPYC, Intel Xeon).", "elastic bands in r²SCAN and then in HSE06, with their ends' relaxations, in our DFT code, 3 runs (65 atoms): 1,318 to 3,016 s each on 16 vCPUs (AMD EPYC, Intel Xeon).", "elastic bands in r²SCAN and then in HSE06, with their ends' relaxations, in our DFT code (65 atoms): 1,215 s on 32 vCPUs (AMD EPYC).", "HSE06 single point, in our DFT code (65 atoms): 315 s on 16 vCPUs (AMD EPYC).", "r²SCAN single points that test a closed shell against spin-polarised states, in our DFT code (129 atoms): 405 s on 16 vCPUs (AMD EPYC).", "r²SCAN and HSE06 single points that test a closed shell against spin-polarised states, in our DFT code, 2 runs (65 atoms): 1,786 to 1,828 s each on 16 vCPUs (AMD EPYC)."]}